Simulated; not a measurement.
{"formula": "K2AgF4", "space_group": "P2_1/c", "property": "surface energy and band edges", "of": {"face": "(0 1 0)", "termination": "F, with K at 0.08 Å beneath it as cut"}, "method": {"name": "r²SCAN on a slab, with HSE06 for the band edges that are marked so", "program": "dft", "known_error": "Magnets with a gap are untested, and on ten faces of other crystals ionisation energies were on average 0.8 eV too low in r²SCAN and 0.4 eV off in HSE06, and up to 1.7 and 1.1 too low."}, "notes": ["The slab was started in the crystal's magnetic order, and no other was tried at the face.", "The moments are sizes, for each element's outermost atoms, however deep those lie. Each is within a sphere whose radius is about 0.4 of its atom's shortest bond, so a change in that bond at the face changes the value by that alone.", "The cut breaks 25.1 K–F (2.61 to 2.83 Å) bonds per nm², for the two new faces together.", "The slab's atoms weren't shaken in DFT, so any distortion that orders the orbitals at the face may have been missed. In our tests with a U on six faces whose ions have a choice of orbitals, shaking lowered two surface energies, by 12 and 23%.", "The slab is bare and stoichiometric. A learned potential (PET-OMat) chose its cut and starting positions, from which r²SCAN relaxed it, with its middle held. A reconstruction may have been missed.", "The remaining notes are on the crystal's structure and ground state.", "r²SCAN can choose the wrong magnetic order, or give one to a crystal that really has none."], "caution": "The crystal's structure or ground state is in some doubt; see the notes after the results.", "values": {"surface_energy_J_per_m2": 0.42, "ionisation_energy_eV": 5.4, "electron_affinity_eV": 4.12, "ionisation_energy_hse06_eV": 6.57, "electron_affinity_hse06_eV": 3.58, "gap_at_face_eV": 1.28, "tensile_surface_stress_averaged_over_directions_N_per_m": 0.1, "outer_atoms_move_out_from_slab_middle_A": {"F": -0.04}, "moment_within_spheres_of_topmost_atoms_μB": {"Ag": 0.56}, "their_moment_within_spheres_in_the_crystal_μB": {"Ag": 0.56}}, "structure": {"cell": {"a": 3.75, "b": 10.12, "c": 6.388, "beta": 91.57}, "sites": [["K", "4e", 0.4829, 0.1822, 0.5827], ["Ag", "2a", 0, 0, 0], ["F", "4e", 0.0136, 0.6904, 0.6271], ["F", "4e", 0.4072, 0.0536, 0.2198]], "relaxed_in": "r²SCAN", "starting_structure": "a calculated one from the Materials Project", "slab": {"atoms": 42, "thickness_A": 30.4, "surface_cell": {"a": 3.75, "b": 6.39, "gamma": 91.6}}}, "ground_state": {"method": "r²SCAN", "program": "dft", "energy_above_hull_meV_per_atom": 0, "magnetic_order": "ferromagnetic", "kind_of_order_is_decided_in_this_method": false}, "notes_on_the_results": {"notes": ["The remaining notes are on the crystal's structure and ground state.", "The magnetic order is undecided, since the lowest states are too close to rank with confidence.", "The gap depends on the order: in r²SCAN and on the same k-points, another state, with opposed spins and no net moment, has a gap that is 0.06 eV wider.", "Without a U, the gap in r²SCAN of a compound with moments on an open d shell can be several times too narrow."]}, "run_times": {"this_property": ["The learned potential PET-OMat, first guess at the structure, which DFT may not use (14 atoms): 8 s on 4 vCPUs (Intel Xeon).", "The learned potential PET-OMat, screening and relaxations of candidate slabs, 3 runs (at most 96 atoms): from 29 s (1 face) to 5.3 min (15 faces) on 16 vCPUs, summing to 6.9 min.", "r²SCAN relaxation in a fixed cell, 6 runs (spin-polarised, cell with vacuum): from 20 s (28 atoms, 15 k-points, 4 steps) to 2.4 min (112 atoms, 4 k-points, 3 steps) on 16 vCPUs, summing to 9.1 min.", "r²SCAN single point, 8 runs (spin-polarised, cell with vacuum): from 20 s (56 atoms, 4 k-points) to 3.5 min (112 atoms, 6 k-points) on 16 vCPUs, summing to 10 min.", "r²SCAN single point, 4 runs (spin-polarised): from 40 s (14 atoms, 48 k-points) to 67 s (28 atoms, 8 k-points, cell with vacuum) on 4 vCPUs (Intel Xeon), summing to 3.2 min.", "r²SCAN single point with band energies, 3 runs (spin-polarised, cell with vacuum): from 87 s (42 atoms, 24 k-points, bands at 35 k-points) to 2.4 min (112 atoms, 6 k-points, bands at 12 k-points) on 16 vCPUs (AMD EPYC), summing to 5.7 min.", "r²SCAN single point with band energies (14 atoms, 30 k-points, bands at 1 k-point, spin-polarised): 29 s on 4 vCPUs (Intel Xeon).", "HSE06 single point with band energies (14 atoms, 30 k-points, bands at 2 k-points, spin-polarised): 35 s on 16 vCPUs (Intel Xeon).", "HSE06 single point, 3 runs (spin-polarised, cell with vacuum): from 90 s (28 atoms, 8 k-points) to 8.3 min (56 atoms, 4 k-points) on 16 vCPUs (Intel Xeon), summing to 15 min.", "Together these used 13 vCPU-hours.", "These runs were for 3 cuts of its faces together."]}}